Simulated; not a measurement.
{"formula": "CrSi", "space_group": "P2_13", "property": "vacancy", "of": {"defect": "Si vacancy", "charge": 0}, "method": {"name": "r²SCAN supercell, relaxed in a fixed cell", "program": "dft", "known_error": "In 25 pure metals the vacancy's energy was 0.3 eV from the measured one on average and up to 1.1 eV off; no alloy or metallic compound was checked, and of magnetic compounds only two oxides, whose O vacancies were 0.3 and 0.9 eV too high."}, "notes": ["It is in a ferrimagnetic supercell of 72 atoms that repeats every 10.4 Å.", "In the compound the chemical potential of Si is at most its element's, and wherever it is lower, the vacancy costs less by as much.", "The remaining notes are on the crystal's structure and ground state.", "r²SCAN puts the magnetic metals Cr, Fe and Co too low in energy beside many of their compounds, so one that has been made can seem unstable, most of all where that element is among its competing phases.", "r²SCAN can give a metal moments that are too large, or that the real one lacks, and can choose the wrong order."], "caution": "The crystal's structure or ground state is in some doubt; see the notes after the results.", "values": {"formation_energy_with_its_atom_put_in_its_element_eV": 2.38, "the_same_with_no_atom_moved_eV": 2.54, "element_as": "Si (space group Fd-3m)", "change_of_net_moment_muB": 1.7}, "structure": {"cell": {"a": 4.621}, "sites": [["Cr", "4a", 0.1114, 0.1114, 0.1114], ["Si", "4a", 0.4039, 0.4039, 0.4039]], "relaxed_in": "r²SCAN", "starting_structure": "a measured one from the Crystallography Open Database"}, "ground_state": {"method": "r²SCAN", "program": "dft", "energy_above_hull_meV_per_atom": 70, "magnetic_order": "ferrimagnetic", "kind_of_order_is_decided_in_this_method": false}, "notes_on_the_results": {"notes": ["A magnetic order or a slight distortion makes its Si atoms unlike, and this is the cheapest that was calculated.", "Relaxing moves the nearest atoms: 7 Cr by between 0.11 Å inwards and 0.04 Å outwards; 2 Si by 0.04 Å inwards on average.", "A learned potential (PET-OMat) gave DFT its first guesses, and found no other low minimum by pushing the atoms around this vacancy. Also relaxed: another Si, 0.10 eV higher (its largest move is Cr's 0.06 Å).", "The remaining notes are on the crystal's structure and ground state.", "The magnetic order is undecided, since the lowest states are too close to rank with confidence.", "In its magnetic order, a distortion strains the crystal by up to 0.7% and shifts atoms by up to 0.05 Å, which is averaged out in the structure that is given."]}, "run_times": {"this_property": ["The learned potential PET-OMat, relaxations of a supercell with a vacancy (71 atoms, 2 defect positions): 44 s on 16 vCPUs (AMD EPYC).", "r²SCAN relaxation in a fixed cell, 3 runs (3×3×3 k-mesh, spin-polarised): from 2.8 min to 5.0 min (both of those: 71 atoms, 6 steps) on 16 vCPUs (AMD EPYC), summing to 12 min.", "r²SCAN single point, 5 runs (spin-polarised): from 10 s (8 atoms, 243 k-points) to 4.1 min (71 atoms, 162 k-points) on 16 vCPUs, summing to 8.2 min.", "r²SCAN single point (71 atoms, 162 k-points, spin-polarised): 8.2 min on 32 vCPUs (AMD EPYC).", "Together these used 9.8 vCPU-hours.", "Its runs, timed or not, include those on the perfect crystal, but not any shared ones behind its element's energy."]}}